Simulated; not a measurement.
{"formula": "BaCaFeF7", "space_group": "P2/c", "property": "orbital make-up of the electronic states", "method": {"name": "r²SCAN+U (U = 2.5 eV on Fe), with Löwdin's projections of the states", "program": "our DFT code", "known_error": "In our tests on eleven compounds of Cr to Ni, VASP's U, which acts on other orbitals than our DFT code's, gave the d states 1 to 9 points more of the valence edge, in one made the lowest empty state another band's, and moved the d states' centre up by up to 0.4 eV and the anion's p down by up to 0.6 in the five where those were compared, while another choice of orbitals often changes a share by 10 to 60% of itself."}, "notes": ["Our DFT code projects the states on free atoms' orbitals, made orthogonal by Löwdin's method, and our own script averages over energy, so counts and shares are approximate.", "A shell's centre is the mean energy of the middle 80% of its filled states, over all its element's atoms, and its marks are the means around their 10% and 90% points. Its count includes its share of the bonds, so a formally empty shell has one too.", "What a shell has below the lowest energy that is counted, as in the 2s bands of N, O and F, is left out, so its count can be short.", "Energies are from the valence-band top, and states are counted down to −12 eV, or −17 for Ba 5p. A shell may have gaps between its marks, so its centre is a mean and needn't be a level. Weight in a distant band can pull a mark far out, and the centre too.", "The U lowers the filled states of the shell that it acts on and raises the empty ones, so these figures depend on its size.", "The shares of the highest filled and the lowest empty state are means over any states that are degenerate with them. Those within 0.3 eV can differ, since a flatter band nearby can outweigh that state.", "The rest of the states lies in shells that aren't named, such as most elements' outer s, or in no orbital, as between the atoms. Most metals' empty p shells aren't projected on, so their neighbours' counts and shares take in part of that weight.", "The empty d shells of Ba and Ca are projected on for the shares, and not for the counts.", "The d shells of Ba and Ca are wide enough to take in part of the neighbours' states, so their weight in the filled states can be too high.", "These states are calculated without spin–orbit coupling, which would split Ba 5p.", "The remaining notes are on the crystal's structure and ground state.", "In our tests on five chlorides and bromides, the gap in r²SCAN with a U was up to 1.5 eV too narrow. We have tested no fluoride, whose gap may be several eV too narrow.", "r²SCAN+U can choose the wrong magnetic order, or give one to a crystal that really has none."], "values": {"filled_shells": {"Ba 5p": {"electrons_per_atom": 6.0, "centre_eV": -9.03, "lower_mark_eV": -9.1, "upper_mark_eV": -8.1}, "Fe 3d": {"electrons_per_atom": 5.5, "centre_eV": -5.01, "lower_mark_eV": -6.1, "upper_mark_eV": -1.1}, "F 2p": {"electrons_per_atom": 5.8, "centre_eV": -2.01, "lower_mark_eV": -3.7, "upper_mark_eV": -0.8}}, "shares_within_0.3_eV_of_the_valence_band_top_percent": {"F 2p": 74, "Fe 3d": 24, "the rest": 2}, "shares_within_0.3_eV_of_the_conduction_band_bottom_percent": {"Fe 3d": 92, "F 2p": 7}, "shares_of_the_highest_filled_state_percent": {"F 2p": 74, "Fe 3d": 24, "the rest": 2}, "shares_of_the_lowest_empty_state_percent": {"Fe 3d": 92, "F 2p": 7}}, "structure": {"cell": {"a": 5.428, "b": 5.435, "c": 19.715, "beta": 103.71}, "sites": [["Ba", "4g", 0.1785, 0.2398, 0.4309], ["Ca", "2e", 0, 0.6798, 0.25], ["Ca", "2f", 0.5, 0.2099, 0.25], ["Fe", "4g", 0.3244, 0.2265, 0.6193], ["F", "4g", 0.0035, 0.2846, 0.9439], ["F", "4g", 0.1496, 0.0207, 0.6777], ["F", "4g", 0.24, 0.3795, 0.3102], ["F", "4g", 0.2474, 0.4971, 0.6756], ["F", "4g", 0.3412, 0.0631, 0.0632], ["F", "4g", 0.3696, 0.1218, 0.8146], ["F", "4g", 0.4778, 0.4061, 0.5596]], "relaxed_in": "r²SCAN+U (U = 2.5 eV on Fe)", "starting_structure": "a guess, made by putting other elements into another crystal's structure, and relaxing or resizing it with learned potentials"}, "ground_state": {"method": "r²SCAN+U", "program": "our DFT code", "energy_above_hull_meV_per_atom": 3, "magnetic_order": "antiferromagnetic"}, "notes_on_the_results": {"notes": ["The highest energy at which Ba 5p holds most of the states is −8.86 eV, and the next band begins 2.75 eV above that."]}, "run_times": {"this_property": ["Our DFT code, r²SCAN+U single point with density of states, 2 runs (40 atoms, 75 k-points, 300-point k-mesh for the density of states, spin-polarised): 12 to 13 min each on 16 vCPUs (AMD EPYC).", "Of these, the runs added for the analysis of the shells (methods run: r²SCAN+U) used 3.5 vCPU-hours.", "Of these, the runs added for the analysis of the band edges (methods run: r²SCAN+U) used 3.2 vCPU-hours.", "A calculation may also rest on runs that weren't added for it."]}}